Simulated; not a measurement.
{"material": "amorphous Si₁₇Se₈₃", "family": "selector and phase-change alloys", "design": {"base": "Se", "second": "Si", "second_percent": 17, "third": null, "third_percent": 0, "fourth": null, "fourth_percent": 0}, "nominal_atomic_percent": {"Se": 83.0, "Si": 17.0}, "method": "One cell of this glass, which learned potentials quenched from the melt and DFT then relaxed. One cell's values scatter about the glass's. The melts were cooled under a load, which was chosen to bring six trial glasses near their measured densities. So fast a quench leaves more disorder than a real glass has, and the composition may really crystallise or unmix. VASP then calculated the cells in r²SCAN+rVV10 at one k-point, without spin. A cell counts as relaxed if no force is over 0.15 eV/Å. A learned potential proposes how the ions follow a strain or a field, and directions in which it slides are pinned. That can leave one cell's modulus a fifth too high. The moduli are Voigt's averages, an upper bound. Neighbours are counted within 0.4 Å of the sum of their covalent radii but not across four-membered rings, and their means are over the atoms. The mean bond length averages each kind of bond's median. The formation energy is from the elements' crystals and molecules, whose runs had their own cutoff and k-meshes, with no correction. The electrons' responses are plain r²SCAN's. The spectrum is of independent electrons on a finer mesh, with the empty bands raised by HSE06's shift. Tauc's line is fitted where α is 100,000 to 400,000 per cm. The index is at 1550 nm, from that spectrum alone. The index leaves out the defects' absorption, below the Tauc gap or under 0.25 eV in r²SCAN. A nearly gapless cell's index can be a fifth from the others'.", "check_against_measurements": {"summary": "Against measurements on chalcogenide films and glasses, this method's mean error, and its root-mean-square error in a change, were: density 3% low and 4% (32 cases, and 1 with no value); Young's modulus 14% low and 20% (32 cases); index 7% high and 11% (18 cases); dielectric constant κ 4% high and 24% (8 cases, and 2 with no value); Tauc gap 22% low and 29% (27 cases). Over amorphous materials of all sorts, they were 1% high and 2% for 50 bond lengths, and 1% high and 13% for 53 coordination numbers. Between like materials the Tauc gap did no better than predicting no change. There were too few cases to judge dielectric constant κ. No formation energy or thermal conductivity was compared.", "properties": {"density": {"bar": "met", "least_change_taken_as_resolved": "10%"}, "Young's modulus": {"bar": "missed, with an error in a change of 20%, against a bar of 13% and 44% for predicting no change", "least_change_taken_as_resolved": "22%"}, "refractive index": {"bar": "missed, with an error in a change of 11%, against a bar of 3.5% and 22% for predicting no change", "least_change_taken_as_resolved": "13%"}, "mean bond length": {"bar": "missed, with an error in a change of 2.7% among films, against a bar of 2% and 22% for predicting no change", "least_change_taken_as_resolved": "4%"}, "mean coordination number": {"bar": "missed, with an error in a change of 13% (15% among films), against a bar of 10% and 69% for predicting no change", "least_change_taken_as_resolved": "17%"}}, "failed": {"Tauc gap, between like materials": "an error in a change of 29%, against a bar of 9% and 24% for predicting no change"}}, "atoms_in_the_cell": {"Se": 83, "Si": 17}, "density_g_per_cm3": 3.855, "youngs_modulus_gpa": 13.215, "mean_coordination": 2.34, "mean_bond_length_angstrom": 2.32, "formation_energy_ev_per_atom": -0.169, "static_dielectric_constant": 6.742, "refractive_index": 2.349, "tauc_gap_ev": 1.829, "bulk_modulus_gpa": 10.155, "shear_modulus_gpa": 5.15, "electronic_dielectric_constant": 5.608, "hse06_gap_between_levels_at_gamma_ev": 2.114, "failures": [], "structure_from_the_learned_potential": {"cubic_cell_side_angstrom": 14.545, "positions_angstrom": {"Se": [[5.35, 1.633, 3.757], [1.793, 14.38, 12.639], [5.352, 6.691, 0.642], [1.117, 5.026, 3.833], [8.133, 8.82, 13.702], [8.704, 1.432, 2.089], [10.691, 12.038, 0.535], [0.472, 7.236, 14.231], [6.369, 11.922, 11.684], [8.774, 3.596, 8.297], [0.314, 0.74, 6.854], [8.926, 9.038, 5.67], [12.871, 4.138, 14.02], [12.441, 0.728, 3.921], [14.12, 9.905, 2.103], [0.974, 10.48, 5.433], [9.223, 11.972, 7.076], [14.007, 12.304, 5.019], [11.608, 7.609, 13.015], [2.601, 10.686, 13.853], [3.646, 5.414, 9.048], [6.145, 10.198, 3.405], [12.354, 0.485, 13.305], [7.009, 6.098, 4.769], [8.824, 0.77, 13.005], [7.321, 13.582, 4.955], [6.219, 6.374, 6.96], [9.233, 6.739, 5.003], [3.624, 13.765, 6.157], [5.126, 8.433, 6.801], [3.132, 2.075, 0.692], [10.717, 8.456, 1.909], [3.582, 14.387, 11.152], [7.074, 11.555, 7.995], [1.681, 2.067, 13.413], [11.011, 11.995, 2.921], [14.078, 2.303, 10.88], [7.489, 11.466, 1.923], [13.137, 9.628, 10.348], [1.614, 5.235, 0.337], [10.554, 12.126, 11.719], [2.829, 11.985, 2.463], [13.705, 6.113, 10.518], [8.463, 3.311, 3.552], [10.757, 4.094, 11.444], [1.329, 2.721, 9.451], [2.572, 9.652, 11.747], [10.473, 7.166, 8.758], [13.998, 13.619, 1.588], [13.908, 7.472, 7.11], [3.175, 7.448, 12.166], [6.279, 13.389, 1.373], [1.57, 1.146, 3.585], [2.867, 7.797, 6.646], [6.616, 5.943, 11.771], [2.832, 4.103, 10.737], [3.148, 3.072, 6.41], [5.252, 2.838, 14.484], [12.383, 4.06, 8.03], [8.32, 1.622, 7.123], [12.214, 8.227, 5.621], [2.348, 7.458, 8.907], [4.85, 10.194, 14.487], [6.769, 13.155, 9.642], [3.359, 4.264, 4.439], [1.076, 12.157, 9.691], [10.628, 3.752, 4.216], [13.567, 13.319, 9.795], [6.047, 1.195, 7.674], [10.802, 10.769, 8.319], [12.105, 6.531, 2.08], [2.938, 8.5, 2.91], [7.68, 1.974, 11.306], [5.402, 7.882, 11.328], [8.952, 5.54, 0.183], [11.192, 1.907, 5.573], [5.731, 4.518, 1.485], [14.188, 3.98, 5.29], [5.413, 13.853, 12.546], [10.747, 0.678, 9.761], [13.913, 11.544, 13.212], [0.205, 10.226, 8.673], [14.359, 4.151, 1.394]], "Si": [[9.884, 7.623, 14.521], [12.57, 6.274, 8.533], [12.657, 13.047, 14.389], [4.253, 10.215, 2.143], [5.564, 0.326, 5.633], [10.631, 8.799, 7.164], [14.294, 1.692, 4.824], [10.63, 14.427, 11.908], [7.226, 6.722, 13.845], [7.022, 0.242, 3.031], [9.562, 2.595, 10.2], [2.29, 1.016, 5.739], [12.751, 4.059, 10.272], [12.884, 6.378, 14.438], [12.793, 11.733, 11.247], [13.274, 11.856, 2.907], [1.53, 10.261, 3.231]]}}, "structure_relaxed_by_dft": {"cubic_cell_side_angstrom": 14.468, "positions_angstrom": {"Se": [[5.415, 1.828, 3.812], [1.75, 14.304, 12.585], [5.269, 6.773, 0.682], [1.022, 4.974, 4.151], [8.238, 8.815, 13.799], [8.72, 1.915, 1.993], [10.621, 11.897, 0.358], [0.582, 7.04, 14.174], [6.008, 11.534, 11.184], [8.172, 3.907, 9.08], [0.529, 0.429, 6.845], [8.779, 9.14, 5.336], [12.945, 3.932, 14.087], [12.488, 0.711, 3.905], [14.051, 9.814, 1.999], [0.91, 10.432, 5.343], [9.473, 12.053, 6.948], [13.871, 12.243, 4.877], [11.615, 7.417, 13.067], [2.56, 10.59, 13.718], [3.799, 5.446, 8.95], [6.131, 10.56, 3.343], [12.273, 0.405, 12.994], [6.697, 6.046, 5.523], [8.624, 0.144, 13.071], [7.633, 13.777, 4.737], [6.348, 7.379, 7.337], [8.576, 7.085, 4.268], [3.969, 13.646, 6.116], [4.852, 9.097, 6.65], [3.268, 1.939, 0.745], [10.854, 8.279, 2.062], [3.419, 14.264, 10.957], [7.213, 11.614, 7.522], [1.768, 2.041, 13.4], [10.896, 11.922, 2.742], [14.061, 2.248, 10.823], [7.402, 11.692, 1.702], [13.193, 9.411, 10.306], [1.73, 5.138, 0.614], [10.473, 11.908, 11.438], [2.732, 12.023, 2.389], [13.413, 5.998, 10.297], [8.528, 3.454, 3.809], [10.754, 3.865, 11.748], [1.275, 2.694, 9.251], [2.567, 9.502, 11.629], [10.105, 6.955, 8.289], [13.919, 13.535, 1.441], [13.642, 7.158, 6.993], [3.219, 7.322, 12.046], [6.241, 13.689, 1.262], [1.7, 1.162, 3.622], [2.86, 7.867, 6.489], [6.721, 5.936, 11.835], [2.809, 4.079, 10.501], [3.259, 2.972, 6.537], [5.317, 2.912, 0.08], [11.874, 3.763, 8.12], [8.19, 2.608, 7.153], [12.155, 8.017, 5.365], [2.413, 7.426, 8.739], [4.839, 10.267, 14.36], [6.656, 12.973, 9.313], [3.326, 4.314, 4.68], [1.072, 11.933, 9.38], [10.683, 3.69, 4.65], [13.519, 13.136, 9.612], [6.291, 1.236, 7.652], [10.784, 10.5, 8.116], [12.241, 6.342, 2.191], [3.006, 8.54, 2.875], [7.558, 1.834, 11.772], [5.478, 7.844, 11.327], [8.861, 5.493, 0.425], [11.068, 1.57, 5.592], [5.629, 4.638, 1.636], [14.191, 3.787, 5.652], [5.297, 13.477, 12.199], [10.348, 0.701, 9.689], [13.817, 11.379, 13.038], [0.106, 10.003, 8.462], [14.366, 4.003, 1.574]], "Si": [[9.919, 7.503, 0.142], [12.189, 6.034, 8.355], [12.592, 12.945, 14.171], [4.237, 10.317, 2.092], [5.836, 0.425, 5.581], [10.499, 8.65, 6.794], [14.348, 1.557, 4.932], [10.461, 14.183, 11.761], [7.223, 6.753, 13.925], [7.11, 0.566, 2.902], [9.318, 2.556, 10.553], [2.497, 0.892, 5.746], [12.558, 3.885, 10.286], [12.93, 6.185, 14.453], [12.737, 11.549, 11.057], [13.169, 11.764, 2.756], [1.516, 10.243, 3.154]]}}, "run_times": ["melt and quench on a learned NEP in LAMMPS, and an anneal on PET-MAD-S 1.6, 6 runs (100 atoms): 799 to 1,347 s each on 4 vCPUs (AMD EPYC).", "r²SCAN+rVV10 relaxation in VASP, 6 runs (100 atoms): 389 to 868 s each on 16 vCPUs (AMD EPYC, Intel Xeon).", "r²SCAN response to a field in VASP, 4 runs (100 atoms): 1,480 to 4,126 s each on 16 vCPUs (AMD EPYC, Intel Xeon).", "r²SCAN+rVV10 force constants in VASP, 4 runs (100 atoms): 503 to 1,401 s each on 16 vCPUs (AMD EPYC).", "r²SCAN+rVV10 elastic constants in VASP, 6 runs (100 atoms): 699 to 1,281 s each on 16 vCPUs (AMD EPYC, Intel Xeon).", "HSE06 levels in VASP, 4 runs (100 atoms): 214 to 340 s each on 16 vCPUs (AMD EPYC).", "r²SCAN optical spectrum in VASP, 4 runs (100 atoms): 372 to 684 s each on 16 vCPUs (AMD EPYC, Intel Xeon)."]}